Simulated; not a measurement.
{"formula": "Hf2RhIrAs2", "space_group": "Pm", "property": "point defect", "of": {"defect": "Ir vacancy", "site": ["Ir", "1b", 0.6882, 0.5, 0.5628]}, "method": {"name": "HSE06 supercell at one k-point, with the atoms held where r²SCAN left them after a search in PBEsol, and corrected for its size", "program": "VASP 6.6.1, with our DFT code for the band gap and the permittivities, and pydefect 0.10.1 for the correction"}, "notes": ["This method can miss carriers that trap themselves on low-spin Co in its oxides, so it may miss one on Ir and Rh here, and a shallow level may in truth be deep.", "A shallow level's depth isn't the hybrid's own, since the model takes its mass and permittivity from the study in r²SCAN.", "The remaining notes are on the crystal's structure and ground state.", "The ground state's band edges weren't searched for again with spin–orbit coupling, so its gap with that may be too wide. The ground state's two gaps alone don't show whether spin–orbit coupling has inverted the bands."], "caution": "Some of these results are doubtful; see the notes after them.", "values": {"host_band_gap_eV": 0.56, "stable_charges": [1, 0], "transition_levels": [{"charges": "+1/0", "above_valence_band_eV": 0.56, "below_conduction_band_eV": 0.0, "kind": "shallow donor"}]}, "structure": {"cell": {"a": 7.436, "b": 4.293, "c": 14.236, "beta": 100.03}, "sites": [["Hf", "1a", 0, 0, 0], ["Hf", "1a", 0.2478, 0, 0.7499], ["Hf", "1a", 0.4981, 0, 0.5008], ["Hf", "1a", 0.7495, 0, 0.2484], ["Hf", "1b", 0.0023, 0.5, 0.5011], ["Hf", "1b", 0.2491, 0.5, 0.2484], ["Hf", "1b", 0.5, 0.5, 0.0011], ["Hf", "1b", 0.7522, 0.5, 0.7512], ["Rh", "1a", 0.1869, 0, 0.5631], ["Rh", "1a", 0.6876, 0, 0.0611], ["Rh", "1a", 0.9374, 0, 0.8135], ["Rh", "1b", 0.1862, 0.5, 0.0614], ["Ir", "1a", 0.4377, 0, 0.3128], ["Ir", "1b", 0.438, 0.5, 0.8132], ["Ir", "1b", 0.6882, 0.5, 0.5628], ["Ir", "1b", 0.9372, 0.5, 0.3131], ["As", "1a", 0.125, 0, 0.3754], ["As", "1a", 0.3744, 0, 0.124], ["As", "1a", 0.6254, 0, 0.8753], ["As", "1a", 0.8756, 0, 0.6258], ["As", "1b", 0.1244, 0.5, 0.8752], ["As", "1b", 0.3746, 0.5, 0.6255], ["As", "1b", 0.6249, 0.5, 0.3752], ["As", "1b", 0.8745, 0.5, 0.1241]], "relaxed_in": "r²SCAN", "starting_structure": "a calculated one from the Open Quantum Materials Database"}, "ground_state": {"method": "r²SCAN", "program": "our DFT code", "energy_above_hull_meV_per_atom": 0, "magnetic_order": "none"}, "notes_on_the_results": {"notes": ["Charges from +3 to −1 were calculated, in a supercell of 96 atoms whose images lie 11.4 Å apart. There, at one mean-value k-point, away from Γ, VASP relaxed twelve defect structures with PBEsol, and then, with r²SCAN, the best at each charge that the defect held. A relaxation stops, often at its first step in the second functional, once it is predicted to gain under 4 meV more in the first or 8 meV in the second, and that gain is counted. One that runs out of steps may have up to 50 meV left. The size correction (after Kumagai and Oba) uses a static permittivity of 20, from our DFT code's perturbation theory with r²SCAN. That functional gives this crystal a direct gap of only 0.24 eV, so the permittivity is a rough one, from a coarse k-mesh that avoids the points of high symmetry. Of three sites it is on the one that is lowest at a charge of +1, by 0.06 and 0.07 eV in PBEsol. Its other charges were started only there, and on another site its levels may differ. Of the four sites that Ir has, only three were calculated.", "VASP then ran HSE06 on two of the defect's structures and on the perfect cell, with the atoms held. Those are the states that were stable in r²SCAN or might become so, and the hybrid hasn't tested any other charge. The valence-band top is the perfect cell's highest level, moved by r²SCAN's step from its k-point to the true top, and the gap of 0.6 eV is HSE06's by our DFT code. These values leave out spin–orbit coupling, which narrows the ground state's gap by 0.08 eV.", "As the Fermi level rises through the gap, the defect's charge goes from +1 to 0. (+1/0) is shallow: no deeper state of its electron was found, and a hydrogen-like model with a calculated band mass of 0.12 free-electron masses binds it by under 0.01 eV. No negative state was found to be stable in the gap.", "Counting from the valence-band top, the study from r²SCAN's energies, in the same gap, has (+1/0) shallow, under 0.01 eV from the conduction-band bottom by a hydrogen-like model.", "At a charge of +1, its 4 nearest Hf (at first 2.64 Å away) move about 0.2 Å inwards, and its 4 nearest As (at first 2.63 Å away) move by under 0.05 Å on average.", "In HSE06 some of the charge is in a band at a charge of 0, so that state is left out.", "These further numbers aren't settled. A state at a charge of 0 isn't counted, since some of the charge is in a band. If it is counted, then by HSE06's own states, at +1 and 0, (+1/0) lies 0.52 eV inside the conduction band. The energy of so spread an electron depends on the cell. At its one k-point, the perfect crystal's lowest empty level lies 0.66 eV above the conduction-band bottom, and the electron gains up to 0.07 eV by exchange with itself.", "The remaining notes are on the crystal's structure and ground state.", "In r²SCAN, a gap as narrow as this crystal's is often half the real one, or less."], "on_the_method": {"known_error": "This sort of defect wasn't checked systematically, but donors' levels deeper than 0.1 eV were 0.3 eV from measured ones on average, and anion vacancies' 0.5 eV."}}, "run_times": {"this_property": ["Our DFT code, r²SCAN single point (24 atoms, 24 k-points): 35 s on 4 vCPUs (AMD EPYC).", "Our DFT code, HSE06 single point with band energies, 2 runs (24 atoms, 40 k-points): 13 min (bands at 5 k-points) and 13 min (bands at 2 k-points) on 32 vCPUs (AMD EPYC).", "Our DFT code, r²SCAN single point with band energies (24 atoms, 40 k-points, bands at 4 k-points): 55 s on 4 vCPUs (AMD EPYC).", "Our DFT code, r²SCAN DFPT permittivity and Born charges with their ground state (24 atoms, 18 k-points): 15 min on 16 vCPUs (AMD EPYC).", "Our DFT code, r²SCAN DFPT Γ-point phonons with their ground state (24 atoms, 18 k-points): 3.0 h on 16 vCPUs (AMD EPYC).", "pydefect, finite-size charge corrections, 12 runs: 2 to 3 s each on 4 vCPUs (AMD EPYC), summing to 34 s.", "Its runs, timed or not, include those on the perfect crystal, and the semilocal search for the defect's structures."]}}